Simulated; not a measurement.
{"formula": "K3Ti(O2)2F3", "space_group": "Cmcm", "property": "Pockels effect", "method": {"name": "the symmetry of the structure as r²SCAN relaxed it, within 0.03 Å", "program": "dft", "known_error": "It is exact for that structure, but the relaxation can lose a weak distortion, and can't find one that the starting structure's symmetry forbids."}, "notes": ["The remaining notes are on the crystal's structure and ground state.", "In a wide-gap oxide of Ti, V, Nb, Ta, Mo or W, the gap in r²SCAN is typically 0 to 15% below the measured edge of absorption, by our tests."], "values": {"largest_r_pm_per_V": 0.0, "largest_n3r_pm_per_V": 0.0, "largest_n3r_over_the_permittivity_along_the_field_pm_per_V": 0.0}, "structure": {"cell": {"a": 9.348, "b": 8.199, "c": 8.837}, "sites": [["K", "4c", 0, 0.2018, 0.25], ["K", "8e", 0.2983, 0, 0], ["Ti", "4c", 0, 0.7608, 0.25], ["O", "8g", 0.1445, 0.9246, 0.25], ["O", "8g", 0.2111, 0.7627, 0.25], ["F", "4c", 0, 0.5191, 0.25], ["F", "8f", 0, 0.2613, 0.5319]], "relaxed_in": "r²SCAN", "starting_structure": "a measured one from the Crystallography Open Database"}, "ground_state": {"method": "r²SCAN", "program": "dft", "energy_above_hull_meV_per_atom": 68, "magnetic_order": "none"}, "notes_on_the_results": {"notes": ["It is zero, since the crystal has an inversion centre.", "The remaining notes are on the crystal's structure and ground state.", "The crystal's relaxation began in space group Cmc2_1 with 22 atoms in the primitive cell, and ended within 0.03 Å of the higher symmetry of space group Cmcm."]}}